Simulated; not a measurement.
{"formula": "Y5Mg5Fe4Al12Si6", "space_group": "P4/mmm", "property": "Bader charges", "method": {"name": "r²SCAN, with Bader's analysis of the density", "program": "our DFT code", "known_error": "In our tests on over 100 crystals, our DFT code's and VASP's mean charges of an element differed by 0.01 e in the median, and by about 0.3 e at most, in perchlorates, where our DFT code's match a calculation with all the electrons."}, "notes": ["Sites are numbered by element in the order of the structure's list, and are given only where an element's atoms differ by 0.05 e or more.", "A Bader charge is not an oxidation state: in a salt it's usually smaller, and in an alloy it also counts how the atoms share the space.", "Our own script averages the atoms' charges, and gives any maximum of the density on a bond between two like atoms of a non-metal or metalloid to those atoms.", "Electrons between the atoms, as in an electride, count as an atom's unless the density has a maximum there.", "The remaining notes are on the crystal's structure and ground state.", "r²SCAN puts the magnetic metals Cr, Fe and Co too low in energy beside many of their compounds, so one that has been made can seem unstable, most of all where that element is among its competing phases.", "r²SCAN can give a metal moments that are too large, or that the real one lacks, and can choose the wrong order."], "structure": {"cell": {"a": 11.879, "c": 3.982}, "sites": [["Y", "1a", 0, 0, 0], ["Y", "4n", 0.2528, 0.5, 0], ["Mg", "1d", 0.5, 0.5, 0.5], ["Mg", "4j", 0.2027, 0.2027, 0], ["Fe", "4l", 0.3066, 0, 0], ["Al", "4k", 0.331, 0.331, 0.5], ["Al", "8q", 0.1127, 0.3731, 0.5], ["Si", "2f", 0, 0.5, 0], ["Si", "4m", 0.1914, 0, 0.5]], "relaxed_in": "r²SCAN", "starting_structure": "a calculated one from the Alexandria database"}, "values": {"mean_charges_e": {"Y": 1.44, "Mg": 1.52, "Fe": -1.83, "Al": 0.0, "Si": -1.25}, "charges_of_unlike_sites_e": {"Y1": 1.64, "Y2": 1.4, "Mg1": 1.34, "Mg2": 1.56, "Al1": -1.51, "Al2": 0.76, "Si1": -1.09, "Si2": -1.33}, "mean_basin_volumes_Å3": {"Y": 16.4, "Mg": 6.9, "Fe": 20.9, "Al": 18.5, "Si": 23.3}}, "ground_state": {"method": "r²SCAN", "program": "our DFT code", "energy_above_hull_meV_per_atom": 126, "magnetic_order": "antiferromagnetic"}, "run_times": {"this_property": ["Our DFT code, r²SCAN single point with Bader charges (64 atoms, 90 k-points, spin-polarised): 4.2 min on 16 vCPUs (Intel Xeon)."]}}